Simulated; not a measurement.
{"formula": "CrOF", "space_group": "P2_1/m", "property": "Bader charges", "method": {"name": "r²SCAN+U (U = 1 eV on Cr), with Bader's analysis of the density", "program": "our DFT code", "known_error": "In our tests on over 100 crystals, our DFT code's and VASP's mean charges of an element differed by 0.01 e in the median, and by about 0.3 e at most, in perchlorates, where our DFT code's match a calculation with all the electrons."}, "notes": ["Sites are numbered by element in the order of the structure's list, and are given only where an element's atoms differ by 0.05 e or more.", "A Bader charge is not an oxidation state: in a salt it's usually smaller, and in an alloy it also counts how the atoms share the space.", "Our own script averages the atoms' charges, and gives any maximum of the density on a bond between two like atoms of a non-metal or metalloid to those atoms.", "The remaining notes are on the crystal's structure and ground state.", "In our tests on oxides, the gap in r²SCAN with a U missed measured ones by 0.5 eV on average, and was about as often too wide as too narrow.", "r²SCAN+U can choose the wrong magnetic order, or give one to a crystal that really has none."], "caution": "The crystal's structure or ground state is in some doubt; see the notes after the results.", "structure": {"cell": {"a": 7.623, "b": 2.993, "c": 12.726, "beta": 84.18}, "sites": [["Cr", "2e", 0.1609, 0.25, 0.4577], ["Cr", "2e", 0.3364, 0.25, 1.0301], ["Cr", "2e", 0.7277, 0.25, 0.3419], ["Cr", "2e", 0.619, 0.25, 0.7592], ["O", "2e", 0.5207, 0.25, 0.2715], ["O", "2e", 0.5285, 0.25, 0.9167], ["O", "2e", 0.9117, 0.25, 0.4389], ["O", "2e", 0.7572, 0.25, 0.6281], ["F", "2e", 0.2262, 0.25, 0.1814], ["F", "2e", 0.1743, 0.25, 0.7384], ["F", "2e", 0.3666, 0.25, 0.5633], ["F", "2e", 0.7983, 0.25, 0.0174]], "relaxed_in": "r²SCAN+U (U = 1 eV on Cr)", "starting_structure": "a calculated one from the Materials Project"}, "values": {"mean_charges_e": {"Cr": 1.93, "O": -1.2, "F": -0.72}, "charges_of_unlike_sites_e": {"Cr1": 1.88, "Cr2": 1.93, "Cr3": 1.98, "Cr4": 1.91, "F1": -0.75, "F2": -0.69, "F3": -0.74, "F4": -0.71}, "mean_basin_volumes_Å3": {"Cr": 8.0, "O": 12.4, "F": 14.7}}, "ground_state": {"method": "r²SCAN+U", "program": "our DFT code", "energy_above_hull_meV_per_atom": 93, "magnetic_order": "ferrimagnetic"}, "notes_on_the_results": {"notes": ["The basins leave out 3% of the cell, where the density is under 0.001 electrons per bohr³.", "The remaining notes are on the crystal's structure and ground state.", "The crystal's relaxation moved far from the starting structure.", "Another structure of this formula, one from the Materials Project in space group Pmmn, lies 58 meV per atom below the crystal."]}, "run_times": {"this_property": ["Our DFT code, r²SCAN+U single point with Bader charges (24 atoms, 140 k-points, spin-polarised): 64 s on 16 vCPUs (Intel Xeon)."]}}